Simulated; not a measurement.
{"formula": "TiP4O12", "space_group": "C2/c", "property": "refractive index and optical absorption", "method": {"name": "r²SCAN by independent particles, moved to HSE06's gap, without excitons, local fields, phonons or spin–orbit coupling", "program": "dft", "known_error": "In our tests on 54 crystals with direct gaps over 1.2 eV, it missed the refractive index measured below the gap by 3% on average, while Abbe numbers were about a quarter too high, and absorption near the edge was often only half the measured."}, "notes": ["The onsets share the error of HSE06's gap. In our tests on 35 oxides of early transition metals to which it gave over 4 eV, HSE06's gap was always wider than the measured one, mostly an edge of absorption, by 1.0 eV on average.", "Coordinates of k are in the reciprocal axes of the conventional cell.", "The remaining notes are on the crystal's structure and ground state.", "The gap in r²SCAN is typically 20 to 30% too narrow, by our tests."], "caution": "The crystal's structure or ground state is in some doubt; see the notes after the results.", "structure": {"cell": {"a": 8.074, "b": 11.381, "c": 9.364, "beta": 94.24}, "sites": [["Ti", "4e", 0, 0.1165, 0.25], ["P", "8f", 0.046, 0.3277, 0.0349], ["P", "8f", 0.2428, 0.0318, 0.532], ["O", "8f", 0.0046, 0.2877, 0.6084], ["O", "8f", 0.103, 0.2404, 0.1518], ["O", "8f", 0.0976, 0.4066, 0.3963], ["O", "8f", 0.1374, -0.0018, 0.6507], ["O", "8f", 0.1612, 0.1071, 0.415], ["O", "8f", 0.1972, 0.4195, 0.0472]], "relaxed_in": "r²SCAN", "starting_structure": "a calculated one from the Materials Project"}, "values": {"refractive_index_at_long_wavelengths": 1.72, "electronic_permittivity": 2.95, "refractive_index_at_589_nm": 1.75, "refractive_index_at_589_nm_by_polarisation": {"along a": 1.69, "along b": 1.74, "along c": 1.82}, "birefringence_at_long_wavelengths": 0.108, "birefringence_at_589_nm": 0.128, "abbe_number": 27, "onset_of_direct_absorption_at_1_per_μm_eV": 4.19, "onset_above_band_gap_eV": 0.01, "onset_of_direct_absorption_at_10_per_μm_eV": 4.24, "direct_absorption_at_589_nm_per_μm": 0, "efficiency_of_an_ideal_solar_cell_0.5_μm_thick_by_direct_absorption_percent": 0.0}, "ground_state": {"method": "r²SCAN", "program": "dft", "energy_above_hull_meV_per_atom": 39, "magnetic_order": "none"}, "notes_on_the_results": {"notes": ["Every transition is moved up by 1.25 eV, which makes the least direct gap 4.18 eV, as in HSE06. That is also its band gap.", "The transition across r²SCAN's least direct gap, at the zone-boundary point k = (0, 1, 0), is weak: its Kane energy 2|p|²/m is 0.06 eV, as a mean over polarisations. No transition at that point up to 3.0 eV higher has a mean Kane energy of 1 eV. But absorption is strong just above that gap, so the transition across the least direct gap doesn't describe the edge.", "The polarisations' onsets lie close together: their spread, from where one reaches 1 per μm to where all do, is 0.07 eV.", "Up to 11 eV, the mean ε₂, smoothed by 0.1 eV, has peaks of 2.0 at 4.6 eV, 2.1 at 5.9 eV and 0.94 at 8.7 eV.", "The remaining notes are on the crystal's structure and ground state.", "Another structure of this formula, one from the Materials Project in space group Pbcn, lies 21 meV per atom below the crystal."]}, "run_times": {"this_property": ["HSE06 single point with band energies (34 atoms, 24 k-points, bands at 4 k-points): 34 s on 16 vCPUs (AMD EPYC).", "r²SCAN single point with independent-particle optics (34 atoms, 45 k-points, 209 bands, k·p interpolation between the k-points): 39 s on 16 vCPUs (AMD EPYC).", "r²SCAN single point with independent-particle optics (34 atoms, 45 k-points, 1 k-point for the optics, 62 empty bands): 16 s on 16 vCPUs (AMD EPYC).", "Together these used 24 vCPU-minutes."]}}